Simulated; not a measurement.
{"formula": "MoCrIr6", "space_group": "P4/mmm", "property": "relaxed structure and formation energy", "method": {"name": "r²SCAN", "program": "dft", "known_error": "On magnetic metals in our tests, it missed measured formation enthalpies by 0.08 eV per atom and volumes by 2% on average. Its competing phases and elements may have used any of our builds. Put on one zero, their energies agreed within 0.13 meV per atom in nine of ten, but about one magnetic run in fifty ended in another state."}, "notes": ["A learned potential took the relaxation's first steps, and DFT finished it. No distortion of lower symmetry was looked for, except any that an order of spins or orbitals brings, so the crystal may be unstable against one.", "The values with spin–orbit coupling rest on a further run, with no atom moved and the spins started along c. All the others leave it out.", "The hull is built from a list of measured and predicted phases of these elements, in the same method. Most of those were relaxed by a learned potential and then loosely by DFT, which in a few left the potential's cell as it was.", "In our tests the cohesive energies of 22 transition metals missed by 0.4 eV per atom on average, and a compound carries its elements' errors in proportion.", "The states at the Fermi level are averaged over about 0.1 eV.", "A label such as Ir1 counts that element's sites, in the structure's order.", "The formation energy is relative to bcc Mo, antiferromagnetic bcc Cr and fcc Ir.", "Our list of phases has no other structure of this formula, so none was compared.", "r²SCAN puts the magnetic metals Cr, Fe and Co too low in energy beside many of their compounds, so one that has been made can seem unstable, most of all where that element is among its competing phases. In our tests, the formation energies of CoSb, Co₂P, Zr₂Co, HfCo₂, FeGe, FeSi and Cr₃Si lay about 0.1 to 0.2 eV per atom above measured ones, but those of Pt's alloys with Cr or Fe (CrPt₃, FePt, FePt₃ and Fe₃Pt) lay about as far below.", "r²SCAN can give a metal moments that are too large, or that the real one lacks, and can choose the wrong order."], "values": {"formation_energy_eV_per_atom": -0.295, "energy_above_hull_meV_per_atom": 9, "cohesive_energy_eV_per_atom": 6.78, "band_gap_eV": 0.0, "states_at_fermi_level_per_eV_per_atom": 0.59, "unenhanced_sommerfeld_coefficient_mJ_per_K2_per_mol_of_atoms": 1.38, "density_g_per_cm3": 19.09, "volume_Å3_per_atom": 14.15, "magnetic_order": "ferromagnetic", "kind_of_order_is_decided_in_this_method": true, "net_moment_μB_per_formula_unit": 2.2, "formation_energy_with_spin_orbit_eV_per_atom": -0.294, "band_gap_with_spin_orbit_eV": 0.0, "states_at_fermi_level_with_spin_orbit_per_eV_per_atom": 0.61, "dimensions_of_bonding": 3, "is_polar": false, "nearest_neighbours_Å": {"Cr–Ir": 2.71, "Ir–Ir": 2.71, "Mo–Ir": 2.71}, "neighbours": {"Mo": "12 Ir at 2.71 Å [cuboctahedron]", "Cr": "12 Ir (4 at 2.71 and 8 at 2.72 Å) [cuboctahedron]", "Ir1": "2 Mo at 2.71 Å, 2 Cr at 2.71 Å and 8 Ir at 2.72 Å [cuboctahedron]", "Ir2": "8 Ir (2 at 2.71 and 6 at 2.72 Å), 2 Mo at 2.71 Å and 2 Cr at 2.72 Å [cuboctahedron]"}, "shortest_distances_of_other_pairs_Å": {"Mo–Cr": 3.84, "Mo–Mo": 3.84, "Cr–Cr": 3.84}, "lowest_mixture_of_other_formulas": [{"formula": "CrIr3", "space_group": "Pm-3m", "share_of_atoms": 0.5, "formation_energy_eV_per_atom": -0.249, "structure_is_from": "the Materials Project"}, {"formula": "MoIr3", "space_group": "P6_3/mmc", "share_of_atoms": 0.5, "formation_energy_eV_per_atom": -0.36, "structure_is_from": "the Materials Project"}], "energy_above_that_mixture_meV_per_atom": 9}, "structure": {"cell": {"a": 5.429, "c": 3.841}, "sites": [["Mo", "1a", 0, 0, 0], ["Cr", "1c", 0.5, 0.5, 0], ["Ir", "2f", 0, 0.5, 0], ["Ir", "4k", 0.2498, 0.2498, 0.5]], "relaxed_in": "r²SCAN", "before_relaxation": {"source": "a calculated one from the Alexandria database", "space_group": "P4/mmm", "cell": {"a": 5.461, "c": 3.863}, "sites": [["Mo", "1a", 0, 0, 0], ["Cr", "1c", 0.5, 0.5, 0], ["Ir", "2f", 0, 0.5, 0], ["Ir", "4k", 0.251, 0.251, 0.5]]}}, "run_times": {"relaxation_and_ground_state": ["The learned potential PET-OMat, first guess at the structure, which DFT may not use (8 atoms): 9 s on 4 vCPUs (AMD EPYC).", "r²SCAN single point, 10 runs: from 9 s (8 atoms, 72 k-points, spin-polarised) to 76 s (8 atoms, 784 k-points, spin-polarised) on 4 vCPUs (Intel Xeon), summing to 4.7 min.", "r²SCAN single point, 5 runs (spin-polarised): from 11 s (16 atoms, 160 k-points, light settings) to 79 s (32 atoms, 220 k-points) on 16 vCPUs, summing to 2.9 min.", "r²SCAN relaxation, 3 runs (spin-polarised): from 12 s (8 atoms, 320 k-points, 5 steps) to 53 s (32 atoms, 80 k-points, 4 steps) on 16 vCPUs (AMD EPYC), summing to 77 s.", "r²SCAN single point with band energies (8 atoms, 784 k-points, bands at 198 k-points, spin-polarised): 13 s on 16 vCPUs (AMD EPYC).", "r²SCAN single point with density of states (8 atoms, 250 k-points, 2,000-point k-mesh for the density of states, spin-polarised): 14 s on 16 vCPUs (AMD EPYC).", "r²SCAN+SOC single point with density of states (8 atoms, 250 k-points, 2,000-point k-mesh for the density of states): 32 s on 16 vCPUs (AMD EPYC).", "Together these used 1.7 vCPU-hours."]}}